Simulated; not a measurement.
{"film": "amorphous Ga–Zn oxide (Ga:Zn = 5:1)", "defect": "an oxygen vacancy", "method": "Plane-wave PAW DFT in VASP 6.6.1, with the potentials In_d, Ga_d_GW, Zn, O and H, at 450 eV, in a periodic amorphous cell of about 72 metal atoms, made self-consistent at the one k-point (¼, ¼, ¼). Each run begins with a rough one in PBEsol, which in a charged cell gives a BRMIX warning, as it starts from neutral atoms. Every run is a single point at a structure that r²SCAN relaxed in our DFT code, in a cell that a learned potential had quenched. A defect's structure is a minimum from a search about one site. It needn't be the lowest there, nor its charge the stable one. The cell has one defect for about 100 O, and a uniform background cancels any charge. Its O are matched to the perfect film's by the least movement, which also names any vacant site, and a distance from the defect is from the nearest of that site and its H. r²SCAN and LAK are meta-GGAs, and HSE06 is a screened hybrid. A shift is a core electron's binding energy, as XPS sees it, less its element's mean in the perfect cell. An initial-state shift has no hole, and is that of the depth of r²SCAN's 1s level, for the metals too. A shift with the hole comes from the cost in total energy of taking an electron from one atom's O 1s, In 3d, Ga 2p or Zn 2p shell and out of the cell, while the valence electrons relax, without spin, and the atoms and the other core electrons are held. That cost less the 1s level's depth is set against its mean over eight O, or two atoms of that metal, drawn at random from the perfect cell, and the difference is added to the initial-state shift. A defect's cell is aligned with the perfect one on the levels of the half of the atoms that lie furthest from the defect. The atoms described are any hydroxyl's O, the nearest metal to any H on metal and, where electrons are trapped, the nearby metal or pair of metals whose spheres gain most s electrons in r²SCAN. Beside an H, those must also match the metals that hold the electrons in our DFT code. If that leaves no O or no metal, the most changed one is added, which is that within 4 Å whose 1s level the defect moves most, up or down. In, Ga and Zn count as bonded to O within 2.65, 2.35 and 2.5 Å, and to H within 2.45, 2.2 and 2.25, and H to O within 1.3.", "film's_making": "The film is modelled by 8 cubic, periodic and stoichiometric cells of 174 atoms, with no surface and no hydrogen of their own. A learned potential cooled each from a melt, at 10 K/ps from 1,900 to 700 K, at no pressure. r²SCAN relaxed the cells to zero pressure, though a cube keeps a shear stress of about 1 GPa, and aged them: it put a vacancy (neutral, and +2) or a proton at each O, or a hydride beside each metal atom, relaxed, undid that and relaxed again, and kept any form that was over 0.04 eV lower with no O–O or metal–metal bond. A wider search can still find lower ones. A sputtered or ALD film isn't made so, and its structure may differ.", "known_errors": "An initial-state shift can have the wrong sign beside a defect: in our first 450 or so defects, r²SCAN's hole added 0.4 to 1.0 eV at a hydroxyl, and took 0.3 to 1.0 eV from a metal with trapped electrons, 0.2 ± 0.1 from a hydride's metal and 0.1 ± 0.2 from an O beside a vacancy. Beside a charged defect that was alone, with no free carriers, the shifts would be roughly 0.2 eV higher for each positive charge and lower for each negative one, which can be 100% of them, and that isn't added. The few drawn atoms leave the zero of the shifts with a hole unsure by about 0.04 eV, or 8% of a shift of 0.5 eV. In five defects' cells, a cutoff of 600 eV or four k-points moved r²SCAN's shifts by at most 0.01 eV, or 2% of their mean size. Between gases, such shifts were within about 5% of those of PySCF with all electrons, though each metal had only two or three gases. No larger cell was tried, and no second code has repeated a film.", "lab_check": "Against hydroxyls' measured O 1s shifts in eight crystalline hydroxides and oxyhydroxides, r²SCAN's were 14% (0.16 eV) off on average, mostly too small, which passes our bar of 25%. LAK's and HSE06's were 12% off. In amorphous InGaZnO₄, ZnGa₂O₄ and ZnAl₂O₄, seven separations of O 1s from a metal's line, less the same in that metal's own oxide, were 92% (0.23 eV) off in r²SCAN, which misses that bar, though the sources themselves scatter by 0.1 to 0.3 eV. The shifts of metal–metal bonds in GaSe and InSe had the right sign and were 33% too small, but are too few for a test. No shift at a vacancy or a hydride was checked.", "series": "XPS shifts: oxygen vacancies in amorphous Ga–Zn oxide (Ga:Zn = 5:1)", "cell": {"name": "cell 7, site 167", "atoms_with_no_defect": "Ga60 Zn12 O102", "side_Å": 12.86, "film's_density_g/cm³": 5.2}, "charge": "+2", "metals_about_the_vacant_site_in_the_perfect_film": "Ga2Zn", "atoms_within_4_Å_of_the_defect_or_described_below,_by_their_numbers_in_this_cell,_xyz_in_Å": "the vacant site: 0.00 0.00 0.00; Zn 60: 1.29 1.51 0.72; O 118: 2.17 -0.30 0.95; Ga 13: -2.40 -0.43 -0.07; O 168: 0.97 1.94 -1.19; Ga 58: 1.38 -2.01 0.79; O 98: -2.22 1.35 -0.02; O 107: -1.72 -1.40 -1.52; O 87: 1.31 -2.24 -1.00; O 84: 0.08 1.49 2.36; Ga 25: 1.69 0.57 -2.23; O 122: 0.09 -1.92 2.13; O 137: 0.48 -0.64 -2.95; Ga 30: -0.17 -2.36 -2.17; O 76: -2.75 -1.31 1.45; Zn 70: -2.00 2.10 -1.75; Ga 6: -1.59 -1.63 2.80; O 143: 3.30 0.06 -1.60; Ga 38: 1.14 0.86 3.71", "atoms": [{"line": "O 1s of atom 168", "is": "the most changed O within 4 Å", "neighbours_(and_how_many_O_each_metal_has)": "Ga at 1.86 Å (4 O), Ga at 1.89 Å (4 O), Zn at 1.99 Å (4 O)", "from_the_defect_Å": 2.47, "in_the_perfect_film": "Ga at 1.83 Å (4 O), Ga at 1.84 Å (4 O), Zn at 2.02 Å (5 O)", "moved_from_there_Å": 0.25, "initial-state_shift_in_r²SCAN_eV": 0.56, "of_which_the_change_from_the_perfect_film_eV": 0.55, "shift_with_the_hole_eV": {"r²SCAN": 0.45, "LAK": 0.47, "HSE06": 0.48}}, {"line": "Ga 2p of atom 13", "is": "the most changed metal within 4 Å", "neighbours": "O at 1.79, 1.79, 1.88 and 1.95 Å; nearest metal Ga at 2.62 Å", "from_the_defect_Å": 2.44, "in_the_perfect_film": "O at 1.80, 1.82, 1.83 and 1.90 Å; nearest metal Ga at 2.86 Å", "moved_from_there_Å": 0.63, "initial-state_shift_in_r²SCAN_eV": 0.58, "of_which_the_change_from_the_perfect_film_eV": 0.71, "shift_with_the_hole_eV": {"r²SCAN": 0.62, "LAK": 0.57, "HSE06": 0.66}}], "other_atoms_within_4_Å": {"columns": "the atom (and its neighbours), its distance from the defect in Å, its initial-state shift in r²SCAN, and the change in that from the perfect film, in eV", "rows": ["Zn 60 (4 O, was 5 O) 2.11 0.56 0.62", "O 118 (Ga2Zn) 2.39 0.15 0.44", "Ga 58 (4 O) 2.56 0.51 0.70", "O 98 (Ga2Zn) 2.60 0.46 0.52", "O 107 (Ga3) 2.69 0.59 0.36", "O 87 (Ga2Zn) 2.78 0.13 0.29", "O 84 (Ga2Zn) 2.79 0.35 0.29", "Ga 25 (4 O) 2.85 -0.01 0.12", "O 122 (Ga3) 2.87 0.41 -0.05", "O 137 (Ga3) 3.06 -0.04 0.04", "Ga 30 (5 O) 3.21 -0.26 0.04", "O 76 (Ga3) 3.38 0.49 0.19", "Zn 70 (4 O) 3.38 0.67 -0.02", "Ga 6 (4 O) 3.61 -0.13 -0.12", "O 143 (Ga2Zn) 3.67 -0.39 0.12", "Ga 38 (4 O) 3.97 0.42 0.04"]}, "initial-state_shifts_in_r²SCAN_of_the_cell's_101_O": {"mean_change_from_the_perfect_film_of_the_10_within_4_Å_eV": 0.28, "greatest_eV": {"here": 0.93, "at_the_same_sites_in_the_perfect_film": 0.88}, "number_over_+0.8_eV": {"here": 4, "at_the_same_sites_in_the_perfect_film": 3}}, "rough_addition_to_the_shifts_beside_the_defect_if_it_were_alone,_with_no_background_or_free_carriers,_as_a_point_charge_in_the_film's_calculated_static_permittivity_eV": 0.47, "mean_seconds_for_one_hole_on_16_vCPUs,_with_the_last_two_starting_from_r²SCAN's_orbitals": {"the start in PBEsol": 218, "r²SCAN": 242, "LAK": 236, "HSE06": 2622}, "run_times": ["r²SCAN ground state, with core levels and field gradients, in VASP, 2 runs (173 to 174 atoms): 430 to 826 s each on 16 vCPUs (AMD EPYC).", "single points with a core hole in r²SCAN, then LAK, then HSE06, in VASP, 2 runs (173 atoms): 2,944 to 3,696 s each on 16 vCPUs (Intel Xeon).", "LAK ground state, with core levels and field gradients, in VASP (173 atoms): 485 s on 16 vCPUs (Intel Xeon).", "HSE06 ground state, with core levels and field gradients, in VASP (173 atoms): 3,485 s on 16 vCPUs (AMD EPYC)."]}